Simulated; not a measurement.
{"formula": "MgAgAu2", "space_group": "Pmmn", "property": "Mössbauer parameters", "of": {"nucleus": "197Au"}, "method": {"name": "r²SCAN", "program": "dft", "known_error": "Those of linear gold(I) were 11 to 38% too small, and those of square-planar gold(III) up to 1.9 mm/s off, most of all where the measured one is near zero."}, "notes": ["Spin–orbit coupling is left out, which can move the gradients at and beside Au. In our tests it moved some heavy elements' by next to nothing, and Bi's in Bi₂Se₃ by over half."], "caution": "The crystal's structure or ground state is in some doubt; see the notes after the results.", "values": {"sites": {"Au": {"isomer_shift_mm_per_s": null, "quadrupole_splitting_mm_per_s": -0.7, "Vzz_1e21_V_per_m2": -6.62, "asymmetry": 0.13, "Vzz_axis": "along b (towards a neighbouring Au)"}}}, "structure": {"origin_choice": 2, "cell": {"a": 4.752, "b": 5.82, "c": 5.012}, "sites": [["Mg", "2a", 0.25, 0.25, 0.1781], ["Ag", "2b", 0.25, 0.75, 0.1746], ["Au", "4e", 0.25, -0.0006, 0.6794]], "relaxed_in": "r²SCAN", "starting_structure": "a calculated one from the Alexandria database"}, "ground_state": {"method": "r²SCAN", "program": "dft", "energy_above_hull_meV_per_atom": 1, "magnetic_order": "none"}, "notes_on_the_results": {"notes": ["The parameters are for atoms at rest. Velocities are for the γ ray of 77.3 keV. The splitting has the sign of eQVzz, for the ground level's tabulated quadrupole moment Q of +547 mb (Stone, IAEA, INDC(NDS)-0833, 2021).", "At Au the isomer shift comes out as +2.31 mm/s.", "At Au, a coarser mesh of k-points changes the quadrupole splitting by 0.05 mm/s.", "By Löwdin's projections in the DFT code, Au's d orbitals hold 9.81 electrons, and dxy + dx²−y² − (dxz + dyz)/2 − dz² is +0.01, with z along the axis of Vzz. These counts move charge from anions to cations, so they compare only between sites with like neighbours, and to about 0.03 electron. A positive imbalance makes Vzz more positive, but uneven p orbitals, which aren't counted, often outweigh it.", "The isomer shift is against a source in Pt, from the density at the nucleus by a straight line that is fitted to the measured shifts of 12 sites. It misses those by nearly a fifth of their range, so the shift isn't given as a value.", "The remaining notes are on the crystal's structure and ground state.", "Learned potentials relaxed some other structures of this formula and put them higher, and DFT didn't calculate them, so one may still be lower."]}, "run_times": {"this_property": ["r²SCAN single point with electric field gradients (8 atoms, 2,860 k-points): 3.0 min on 4 vCPUs (Intel Xeon).", "r²SCAN single point with electric field gradients on a coarser k-mesh as a check (8 atoms, 1,296 k-points): 90 s on 4 vCPUs (Intel Xeon).", "r²SCAN single point (8 atoms, 588 k-points): 32 s on 4 vCPUs (AMD EPYC).", "Together these used 20 vCPU-minutes."]}}